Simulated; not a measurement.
{"formula": "Ti2TaNb", "space_group": "F-43m", "property": "Bader charges", "method": {"name": "r²SCAN, with Bader's analysis of the density", "program": "our DFT code", "known_error": "In our tests on over 100 crystals, our DFT code's and VASP's mean charges of an element differed by 0.01 e in the median, and by about 0.3 e at most, in perchlorates, where our DFT code's match a calculation with all the electrons."}, "notes": ["A Bader charge is not an oxidation state: in a salt it's usually smaller, and in an alloy it also counts how the atoms share the space.", "Our own script averages the atoms' charges, and gives any maximum of the density on a bond between two like atoms of a non-metal or metalloid to those atoms.", "Electrons between the atoms, as in an electride, count as an atom's unless the density has a maximum there.", "The values leave out spin–orbit coupling.", "The remaining notes are on the crystal's structure and ground state.", "r²SCAN can give a metal moments that are too large, or that the real one lacks, and can choose the wrong order."], "values": {"mean_charges_e": {"Ti": 0.82, "Ta": -1.06, "Nb": -0.58}, "mean_basin_volumes_Å3": {"Ti": 12.7, "Ta": 24.2, "Nb": 21.2}}, "structure": {"cell": {"a": 6.569}, "sites": [["Ti", "4a", 0, 0, 0], ["Ti", "4c", 0.25, 0.25, 0.25], ["Ta", "4b", 0.5, 0.5, 0.5], ["Nb", "4d", 0.75, 0.75, 0.75]], "relaxed_in": "r²SCAN", "starting_structure": "a calculated one from the Open Quantum Materials Database"}, "ground_state": {"method": "r²SCAN", "program": "our DFT code", "energy_above_hull_meV_per_atom": 43, "magnetic_order": "ferromagnetic"}, "run_times": {"this_property": ["Our DFT code, r²SCAN single point with Bader charges (4 atoms, 14×14×14 k-mesh, spin-polarised): 51 s on 4 vCPUs (AMD EPYC)."]}}